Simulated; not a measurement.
{"formula": "ScB4", "space_group": "P4/mbm", "property": "vacancy", "of": {"defect": "Sc vacancy", "charge": 0}, "method": {"name": "r²SCAN supercell, relaxed in a fixed cell", "program": "dft", "known_error": "In 25 pure metals the vacancy's energy was 0.3 eV from the measured one on average and up to 1.1 eV off; no alloy or metallic compound was checked, and of magnetic compounds only two oxides, whose O vacancies were 0.3 and 0.9 eV too high."}, "notes": ["It is in a supercell of 80 atoms that repeats every 9.8 Å.", "In the compound the chemical potential of Sc is at most its element's, and wherever it is lower, the vacancy costs less by as much."], "values": {"formation_energy_with_its_atom_put_in_its_element_eV": 4.01, "the_same_with_no_atom_moved_eV": 4.17, "element_as": "hcp Sc (space group P6_3/mmc, ferromagnetic in r²SCAN, unlike the real metal; the moments lower that metal by about 40 meV per Sc atom)", "change_of_net_moment_muB": 0.0}, "structure": {"cell": {"a": 6.933, "c": 3.905}, "sites": [["Sc", "4g", 0.1791, 0.6791, 0], ["B", "4e", 0, 0, 0.2021], ["B", "4h", 0.4142, 0.9142, 0.5], ["B", "8j", 0.0378, 0.1783, 0.5]], "relaxed_in": "r²SCAN", "starting_structure": "a calculated one from the Alexandria database"}, "ground_state": {"method": "r²SCAN", "program": "dft", "energy_above_hull_meV_per_atom": 24, "magnetic_order": "none"}, "notes_on_the_results": {"notes": ["Relaxing moves the nearest atoms: 18 B by between 0.05 Å inwards and 0.08 Å outwards.", "A learned potential (PET-OMat) gave DFT its first guess, and found no other low minimum by pushing the atoms around this vacancy."]}, "run_times": {"this_property": ["The learned potential PET-OMat, relaxations of a supercell with a vacancy (79 atoms, 1 defect position): 50 s on 16 vCPUs (AMD EPYC).", "r²SCAN relaxation in a fixed cell, 2 runs (3×3×3 k-mesh, 4 steps): 20 s (79 atoms) and 24 s (80 atoms) on 16 vCPUs (AMD EPYC).", "r²SCAN single point, 3 runs (79 atoms): from 34 s (3×3×3 k-mesh, spin-polarised) to 69 s (200 k-points) on 16 vCPUs (AMD EPYC), summing to 2.3 min.", "r²SCAN single point, 3 runs: from 13 s (20 atoms, 108 k-points) to 65 s (79 atoms, 3×3×3 k-mesh) on 4 vCPUs (Intel Xeon), summing to 92 s.", "Together these used 69 vCPU-minutes.", "Its runs, timed or not, include those on the perfect crystal, but not any shared ones behind its element's energy."]}}